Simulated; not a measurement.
{"formula": "C16H16N2O", "space_group": "P2_1", "property": "Bader charges", "method": {"name": "r²SCAN+rVV10, with Bader's analysis of the density", "program": "our DFT code", "known_error": "In our tests on over 100 crystals, our DFT code's and VASP's mean charges of an element differed by 0.01 e in the median, and by about 0.3 e at most, in perchlorates, where our DFT code's match a calculation with all the electrons."}, "notes": ["Sites are numbered by element in the order of the structure's list, and are given only where an element's atoms differ by 0.05 e or more.", "A Bader charge is not an oxidation state: in a salt it's usually smaller, and in an alloy it also counts how the atoms share the space.", "Our own script averages the atoms' charges, and gives any maximum of the density on a bond between two like atoms of a non-metal or metalloid to those atoms.", "The remaining notes are on the crystal's structure and ground state.", "In a crystal of molecules, the gap in r²SCAN+rVV10 was typically 35 to 45% narrower than by G₀W₀ in our tests."], "structure": {"cell": {"a": 7.998, "b": 5.599, "c": 14.405, "beta": 92.08}, "sites": [["C", "2a", 0.0105, 0, 0.1033], ["C", "2a", 0.0402, 0.6214, 0.1817], ["C", "2a", 0.1071, 0.8412, 0.1572], ["C", "2a", 0.1236, 0.0638, 0.8453], ["C", "2a", 0.1531, 0.4422, 0.9238], ["C", "2a", 0.1709, 0.5193, 0.5044], ["C", "2a", 0.1938, 0.3845, 0.4253], ["C", "2a", 0.2206, 0.2244, 0.8972], ["C", "2a", 0.2071, 0.5882, 0.6767], ["C", "2a", 0.2318, 0.4415, 0.5916], ["C", "2a", 0.2811, 0.9124, 0.1925], ["C", "2a", 0.2782, 0.1658, 0.4308], ["C", "2a", 0.2995, 0.0163, 0.3492], ["C", "2a", 0.3147, 0.2218, 0.5969], ["C", "2a", 0.338, 0.0856, 0.518], ["C", "2a", 0.379, 1.0066, 0.111], ["H", "2a", 0.0628, 0.1697, 0.0826], ["H", "2a", 0.1166, 0.4921, 0.2201], ["H", "2a", 0.1151, 0.5057, 0.7211], ["H", "2a", 0.1036, 0.6873, 0.4992], ["H", "2a", 0.1435, 0.4452, 0.3587], ["H", "2a", 0.1745, 0.8914, 0.8272], ["H", "2a", 0.1631, 0.7672, 0.6588], ["H", "2a", 0.2273, 0.5668, 0.9658], ["H", "2a", 0.3233, 0.6033, 0.7188], ["H", "2a", 0.3476, 0.1789, 0.9183], ["H", "2a", 0.3476, 0.7505, 0.2171], ["H", "2a", 0.3434, 0.8334, 0.3636], ["H", "2a", 0.3607, 0.1572, 0.6642], ["H", "2a", 0.3811, 0.3365, 0.166], ["H", "2a", 0.4033, 0.9159, 0.5232], ["H", "2a", 0.4799, 0.3127, 0.0586], ["O", "2a", 0.4104, 0.867, 0.0478], ["N", "2a", 0.2671, 0.0872, 0.2663], ["N", "2a", 0.4229, 0.2361, 0.1136]], "relaxed_in": "r²SCAN+rVV10", "starting_structure": "a measured one from the Crystallography Open Database"}, "values": {"mean_charges_e": {"C": 0.13, "H": 0.11, "O": -1.26, "N": -1.29}, "charges_of_unlike_sites_e": {"C1": -0.04, "C2": -0.06, "C3": -0.03, "C4": -0.05, "C5": -0.05, "C6": -0.04, "C7": -0.05, "C8": -0.05, "C9": -0.03, "C10": -0.01, "C11": 0.37, "C12": -0.02, "C13": 0.72, "C14": -0.04, "C15": -0.06, "C16": 1.58, "H1": 0.06, "H2": 0.05, "H3": 0.06, "H4": 0.06, "H5": 0.06, "H6": 0.05, "H7": 0.02, "H8": 0.09, "H9": 0.02, "H10": 0.08, "H11": 0.01, "H12": 0.04, "H13": 0.04, "H14": 0.45, "H15": 0.07, "H16": 0.52, "N1": -1.25, "N2": -1.33}, "mean_basin_volumes_Å3": {"C": 10.4, "H": 6.2, "O": 17.0, "N": 16.6}}, "ground_state": {"method": "r²SCAN+rVV10", "program": "our DFT code", "energy_above_hull_meV_per_atom": 159, "magnetic_order": "none"}, "notes_on_the_results": {"notes": ["The basins leave out 2% of the cell, where the density is under 0.001 electrons per bohr³.", "The remaining notes are on the crystal's structure and ground state.", "Its volume ends 7% smaller than in the measured structure from which it began. The calculation leaves out thermal and zero-point expansion."]}, "run_times": {"this_property": ["Our DFT code, r²SCAN+rVV10 single point with Bader charges (70 atoms, 60 k-points): 41 s on 16 vCPUs (Intel Xeon)."]}}